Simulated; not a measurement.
{"material": "amorphous SiO₂/largely crystalline HfO₂ with an oxide layer of Tb", "family": "dipole layers between amorphous silica and largely crystalline hafnia", "design": {"dopant": "Tb", "codopant": null, "share": 50}, "added_cations_1e14_per_cm2": {"Tb": 7.26}, "method": "Learned potentials made this structure. NEP89 quenched the two films, and PET-MAD relaxed them, and then, with every mass set to 25 u, melted the middle of the stack at 5000 K, held it at 3200 K for 4.5 ps, cooled it to 1400 K in 9 ps and then to 100 K, and relaxed it. r²SCAN in our DFT code at 500 eV (PAW, Γ point, dipole correction) then relaxed it for up to 12 steps, towards 0.12 eV/Å. Atoms tagged 0 stayed where the potentials put them, and those tagged 2 moved as one body. The undoped stacks' and crystalline oxides' values were calculated beforehand in our DFT code, with the same PAW files. A threshold shift is the vacuum step of a blank, which is the same stack with a layer of HfO₂, less this stack's. The learned potential is poor for open 4f shells, so it melted Y in place of Tb, and only the DFT relaxation tells the two apart. There Tb is trivalent, with its 4f electrons held in the core, so their levels are left out of the gap.", "check_against_measurements": "This method missed its check: for six elements, differences between mean shifts were 0.32 V off, where 0.25 was allowed and predicting no change gives 0.44. That supports a large change's direction, and not its size. The other quantities are unchecked. No measured shift was compared for Tb.", "limits": "There is no silicon channel, gate metal or fixed charge, and the layer was put at the interface by hand. The potentials have no explicit long-range electrostatics. PET-MAD's energies favour large dipoles more than r²SCAN's do, so it probably exaggerates differences between layers. The slab's free faces can set its gap. The melt's height is fixed by an assumed volume for each oxide, which the added thickness mostly repeats.", "note": "This is one small glass. Its step scatters from glass to glass by 0.6 to 1.2 V, depending on the layer, so only the mean of many is a prediction. A state's shares are as our DFT code divides it among the atoms, and another division would give other shares.", "caution": "Some of these results are doubtful; see the notes after them.", "zero_of_the_shifts": "The blank only adds HfO₂ to HfO₂, which should shift nothing, yet its vacuum step lies 0.26 ± 0.05 V from that of the stack with no layer, for an unknown cause. So the zero of these shifts is unsure by about that much, and those from the blank were mostly more negative than the measured ones.", "threshold_shift_of_all_cells_V": {"mean": -0.387, "standard_error": 0.08, "cells": 128, "mean_from_the_stack_with_no_layer": -0.123}, "r2SCAN": {"vacuum_step_hafnia_less_silica_eV": -2.197, "slab_gap_eV": 3.48, "highest_filled_state_shares": {"Si": 0.0, "O": 0.94, "Hf": 0.03, "Tb": 0.02}, "lowest_empty_state_shares": {"Si": 0.0, "O": 0.39, "Hf": 0.61, "Tb": 0.0}, "threshold_shift_V": 1.236, "largest_force_left_eV_per_angstrom": 0.047, "dopants": {"Tb": {"effective_coordination_number": 5.11, "oxygen_bond_angstrom": 2.257, "share_of_its_oxygens_on_Si": 0.41, "share_of_its_oxygens_on_Hf": 0.52}}, "Si_O_Si_bridges": 42, "oxygens_on_one_Si": 12, "O_O_bonds": 0}, "structure_from_the_learned_potentials": {"cell_angstrom": [10.5, 10.5, 29.0], "elements": "Si O Si O O Si Si O Si O O O O Si O Si O O O O Si O Si O O Si Si Si O O O O Si O O Si O O O Si O O O Si O Si O O O O O O O Si Si O O O O O O O Si Si Si O Si O O Si O O Hf Hf Hf Hf Hf O O O Hf Hf O Hf Hf O O O O O O Hf O O O O O O Hf Hf O Hf O O O O O O Hf O O O Hf O Hf O Hf Hf O O O O O Hf O Hf O O O O O Hf Hf O Hf Hf O O O O O O O O O Tb Tb Tb O O O O Tb O O O O Tb Tb Tb O Tb O O", "tags": "11110010100100000000010111100001010100101010001010110011000111111111001122212222211122112112121211111212111212122212112122121212122112212111212211111111111111111111", "positions_angstrom": [[7.908, 5.154, 8.808], [5.831, 1.408, 12.598], [9.59, 0.642, 11.037], [8.849, 7.535, 12.453], [0.617, 8.298, 5.714], [5.634, 7.336, 8.395], [3.343, 2.931, 10.921], [6.863, 6.361, 8.844], [10.113, 8.397, 11.936], [8.092, 10.269, 7.791], [0.619, 5.64, 5.85], [4.86, 7.897, 9.691], [3.835, 1.949, 5.224], [0.667, 4.243, 6.68], [4.625, 6.351, 7.569], [8.202, 0.136, 6.196], [4.425, 3.103, 7.465], [7.179, 9.641, 5.384], [0.771, 4.534, 8.278], [8.822, 2.155, 8.425], [4.677, 1.736, 8.304], [4.29, 4.13, 11.37], [8.435, 2.931, 7.058], [2.458, 9.114, 9.89], [3.262, 1.722, 12.08], [1.065, 4.759, 11.403], [4.461, 0.585, 12.367], [1.352, 7.004, 6.31], [7.817, 1.752, 6.073], [5.42, 7.312, 5.223], [9.778, 3.491, 6.358], [10.437, 8.476, 10.278], [3.579, 0.453, 5.867], [7.592, 3.511, 12.641], [2.006, 3.444, 6.247], [3.828, 8.646, 10.715], [9.753, 10.49, 5.716], [1.272, 7.04, 7.944], [3.654, 7.73, 12.05], [5.799, 8.831, 5.789], [4.578, 10.045, 11.142], [2.869, 7.014, 5.762], [0.426, 0.451, 10.122], [7.788, 0.97, 8.839], [6.238, 1.427, 8.628], [0.658, 9.84, 6.212], [8.081, 4.264, 10.172], [2.009, 0.063, 5.657], [9.293, 6.009, 8.601], [0.725, 9.852, 7.821], [8.161, 0.387, 10.284], [9.714, 10.044, 12.256], [3.978, 0.544, 7.445], [3.627, 3.347, 6.07], [8.225, 4.632, 19.148], [9.51, 2.192, 11.425], [5.976, 8.555, 7.382], [4.214, 4.76, 5.471], [7.401, 4.099, 7.581], [1.946, 5.239, 12.635], [0.858, 8.102, 12.899], [3.867, 2.039, 9.668], [6.98, 2.188, 13.481], [0.399, 5.994, 8.848], [8.769, 3.624, 11.518], [1.782, 3.432, 10.777], [0.936, 9.539, 9.457], [0.538, 2.836, 14.556], [4.566, 9.791, 5.306], [4.319, 6.324, 5.966], [10.025, 4.565, 11.948], [0.948, 5.986, 10.347], [6.871, 4.589, 22.246], [9.458, 2.836, 23.344], [4.208, 9.838, 23.337], [2.347, 1.092, 17.96], [9.461, 9.836, 23.342], [8.312, 1.09, 23.77], [5.462, 6.337, 21.761], [2.74, 6.338, 21.957], [1.624, 4.589, 22.248], [2.532, 4.75, 18.298], [6.047, 6.834, 17.668], [10.416, 2.721, 19.688], [9.458, 6.335, 23.344], [5.502, 4.592, 23.721], [9.408, 8.285, 19.278], [9.522, 5.176, 15.158], [0.252, 8.091, 23.71], [5.984, 2.478, 17.792], [1.07, 10.277, 14.778], [1.625, 8.089, 22.24], [1.306, 1.121, 20.12], [8.31, 4.589, 23.772], [3.472, 3.546, 14.412], [0.251, 4.584, 23.718], [8.69, 5.964, 18.372], [8.774, 1.089, 16.561], [2.658, 8.29, 18.367], [5.46, 9.731, 19.652], [4.113, 8.146, 19.854], [6.874, 8.084, 22.242], [3.755, 10.309, 18.714], [2.738, 2.841, 21.96], [6.296, 1.162, 20.071], [6.747, 4.591, 19.85], [3.027, 6.45, 14.749], [0.213, 2.831, 21.762], [5.128, 2.967, 19.573], [7.992, 6.335, 21.95], [3.62, 6.472, 18.188], [5.459, 2.847, 21.761], [6.875, 1.089, 22.242], [2.737, 9.84, 21.949], [0.045, 9.886, 19.688], [5.501, 1.09, 23.709], [4.634, 2.958, 15.882], [7.627, 1.259, 18.13], [8.312, 8.082, 23.77], [1.32, 4.461, 19.946], [7.987, 2.841, 21.956], [3.061, 8.093, 23.767], [4.232, 4.732, 19.854], [4.208, 2.84, 23.347], [1.319, 8.181, 20.172], [1.622, 1.089, 22.243], [9.176, 0.955, 19.547], [3.061, 1.087, 23.768], [1.382, 4.358, 16.777], [0.21, 9.84, 21.756], [5.502, 8.089, 23.713], [5.223, 6.486, 19.546], [4.538, 6.587, 16.169], [3.061, 4.592, 23.778], [4.21, 6.339, 23.346], [10.424, 6.505, 19.641], [5.46, 9.835, 21.754], [6.794, 9.925, 18.096], [8.157, 1.193, 13.84], [9.38, 4.576, 20.272], [0.217, 6.334, 21.763], [1.215, 6.615, 18.207], [0.252, 1.084, 23.716], [7.984, 9.836, 21.96], [3.458, 8.362, 16.48], [2.51, 8.649, 14.16], [1.251, 4.979, 14.692], [8.132, 6.573, 14.272], [8.464, 8.312, 15.596], [3.252, 1.482, 16.22], [5.814, 6.332, 14.604], [6.638, 8.038, 20.091], [9.388, 10.229, 14.746], [3.336, 2.694, 18.726], [8.602, 3.261, 18.335], [1.203, 9.816, 18.04], [4.272, 4.637, 16.824], [4.113, 5.632, 12.911], [2.195, 1.579, 14.194], [7.867, 7.994, 17.688], [6.294, 2.805, 14.821], [9.816, 3.174, 16.223], [0.634, 2.232, 17.905], [3.811, 10.39, 13.675]]}, "structure_after_r2SCAN": {"cell_angstrom": [10.5, 10.5, 29.0], "elements": "Si O Si O O Si Si O Si O O O O Si O Si O O O O Si O Si O O Si Si Si O O O O Si O O Si O O O Si O O O Si O Si O O O O O O O Si Si O O O O O O O Si Si Si O Si O O Si O O Hf Hf Hf Hf Hf O O O Hf Hf O Hf Hf O O O O O O Hf O O O O O O Hf Hf O Hf O O O O O O Hf O O O Hf O Hf O Hf Hf O O O O O Hf O Hf O O O O O Hf Hf O Hf Hf O O O O O O O O O Tb Tb Tb O O O O Tb O O O O Tb Tb Tb O Tb O O", "tags": "11110010100100000000010111100001010100101010001010110011000111111111001122212222211122112112121211111212111212122212112122121212122112212111212211111111111111111111", "positions_angstrom": [[7.928, 5.188, 8.741], [6.028, 1.586, 12.526], [9.617, 0.768, 11.0], [8.721, 7.723, 12.197], [0.617, 8.298, 5.714], [5.634, 7.336, 8.395], [3.402, 3.116, 10.785], [6.863, 6.361, 8.844], [10.077, 8.529, 11.94], [8.092, 10.269, 7.791], [0.619, 5.64, 5.85], [4.886, 7.973, 9.69], [3.835, 1.949, 5.224], [0.667, 4.243, 6.68], [4.625, 6.351, 7.569], [8.202, 0.136, 6.196], [4.425, 3.103, 7.465], [7.179, 9.641, 5.384], [0.771, 4.534, 8.278], [8.822, 2.155, 8.425], [4.677, 1.736, 8.304], [4.28, 4.4, 11.08], [8.435, 2.931, 7.058], [2.556, 9.36, 9.798], [3.472, 1.986, 12.006], [1.092, 4.845, 11.341], [4.626, 0.814, 12.293], [1.352, 7.004, 6.31], [7.817, 1.752, 6.073], [5.42, 7.312, 5.223], [9.778, 3.491, 6.358], [10.599, 8.596, 10.354], [3.579, 0.453, 5.867], [7.61, 3.756, 12.557], [2.006, 3.444, 6.247], [3.896, 8.876, 10.638], [9.753, 10.49, 5.716], [1.272, 7.04, 7.944], [3.566, 8.063, 11.998], [5.799, 8.831, 5.789], [4.707, 10.249, 11.069], [2.869, 7.014, 5.762], [0.445, 0.58, 10.077], [7.788, 0.97, 8.839], [6.238, 1.427, 8.628], [0.658, 9.84, 6.212], [8.168, 4.356, 10.111], [2.009, 0.063, 5.657], [9.289, 6.058, 8.467], [0.725, 9.852, 7.821], [8.188, 0.423, 10.293], [9.776, 10.19, 12.243], [3.978, 0.544, 7.445], [3.627, 3.347, 6.07], [8.18, 5.271, 18.842], [9.522, 2.324, 11.353], [5.976, 8.555, 7.382], [4.214, 4.76, 5.471], [7.401, 4.099, 7.581], [2.0, 5.41, 12.513], [0.621, 8.111, 13.132], [3.832, 2.085, 9.62], [7.096, 2.44, 13.428], [0.375, 6.003, 8.794], [8.819, 3.772, 11.474], [1.792, 3.495, 10.767], [0.993, 9.668, 9.446], [0.684, 3.485, 14.321], [4.566, 9.791, 5.306], [4.319, 6.324, 5.966], [10.075, 4.686, 11.942], [0.903, 6.051, 10.29], [6.809, 5.262, 21.945], [9.397, 3.509, 23.044], [4.146, 10.512, 23.036], [2.294, 1.723, 17.718], [9.399, 10.509, 23.041], [8.25, 1.763, 23.469], [5.4, 7.01, 21.46], [2.678, 7.011, 21.656], [1.563, 5.262, 21.947], [2.442, 5.311, 17.947], [5.971, 7.387, 17.408], [10.357, 3.393, 19.392], [9.396, 7.008, 23.043], [5.44, 5.265, 23.42], [9.335, 8.95, 19.018], [9.264, 5.601, 14.94], [0.19, 8.764, 23.41], [5.985, 3.126, 17.562], [1.192, 10.788, 14.496], [1.563, 8.762, 21.94], [1.26, 1.77, 19.821], [8.248, 5.262, 23.471], [3.88, 3.95, 14.069], [0.189, 5.258, 23.417], [8.638, 6.615, 18.09], [8.855, 1.509, 16.446], [2.576, 8.896, 18.051], [5.37, 10.382, 19.362], [4.034, 8.778, 19.532], [6.812, 8.757, 21.941], [3.678, 10.93, 18.423], [2.676, 3.514, 21.66], [6.249, 1.807, 19.8], [6.704, 5.239, 19.552], [2.973, 6.864, 14.559], [0.151, 3.504, 21.461], [5.085, 3.633, 19.31], [7.93, 7.008, 21.65], [3.506, 7.046, 17.92], [5.397, 3.52, 21.46], [6.813, 1.762, 21.942], [2.676, 10.513, 21.648], [-0.016, 10.538, 19.391], [5.439, 1.764, 23.408], [4.744, 3.438, 15.712], [7.605, 1.866, 17.893], [8.25, 8.755, 23.469], [1.255, 5.142, 19.634], [7.925, 3.514, 21.655], [2.999, 8.766, 23.467], [4.178, 5.366, 19.618], [4.146, 3.514, 23.046], [1.262, 8.847, 19.874], [1.56, 1.762, 21.942], [9.127, 1.623, 19.323], [2.999, 1.76, 23.467], [1.263, 5.094, 16.44], [0.148, 10.513, 21.456], [5.44, 8.762, 23.412], [5.127, 7.108, 19.268], [4.453, 7.061, 15.933], [2.999, 5.265, 23.477], [4.148, 7.012, 23.046], [10.366, 7.165, 19.326], [5.399, 10.508, 21.453], [6.677, 10.581, 17.813], [8.385, 1.58, 13.752], [9.314, 5.226, 19.99], [0.155, 7.007, 21.463], [1.1, 7.335, 17.863], [0.19, 1.757, 23.415], [7.922, 10.509, 21.659], [3.402, 8.893, 16.186], [2.553, 9.061, 13.976], [0.934, 5.819, 14.375], [7.935, 7.039, 14.097], [8.428, 8.763, 15.388], [3.254, 2.096, 16.006], [5.722, 6.716, 14.396], [6.556, 8.695, 19.789], [9.531, 10.586, 14.681], [3.29, 3.308, 18.496], [8.568, 3.891, 18.046], [1.125, 10.463, 17.727], [4.214, 5.134, 16.607], [4.133, 5.844, 12.753], [2.291, 2.142, 13.962], [7.748, 8.628, 17.462], [6.469, 3.003, 14.809], [9.777, 3.644, 15.861], [0.63, 2.934, 17.627], [3.981, 10.699, 13.622]]}, "notes_on_the_results": {"known_limit": "Where our DFT code holds a lanthanide's 4f shell in the core, it uses pslibrary's PAW files with an added f projector. That projector was set by agreement with VASP, so a repeat in VASP isn't wholly independent. "}, "run_times": ["melt and quench of 2 cells with the learned potential PET-MAD, 64 runs (164 atoms): 2,140 to 5,360 s each on 4 vCPUs (AMD EPYC, Intel Xeon).", "r²SCAN relaxation in our DFT code, 128 runs (164 atoms): 125 to 1,209 s each on 16 vCPUs (AMD EPYC, Intel Xeon).", "HSE06 single point in our DFT code, 4 runs (164 atoms): 485 to 1,834 s each on 16 vCPUs (AMD EPYC, Intel Xeon)."]}